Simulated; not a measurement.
{"formula": "Sc5Ga6Al", "space_group": "Immm", "property": "magnetic ground state among collinear orders", "method": {"name": "r²SCAN", "program": "dft", "known_error": "On metals with no moment on V to Ni or in an f shell in our tests, it told rightly whether a magnet has a net moment or is an antiferromagnet in 4 of 7, gave moments to 7 of 18 that have no magnetic order, and made weak magnets' moments several times too large. Its competing phases and elements may have used any of our builds. Put on one zero, their energies agreed within 0.13 meV per atom in nine of ten, but about one magnetic run in fifty ended in another state."}, "notes": ["The moments are spins alone, and a site's is that within a sphere whose radius is about 0.4 of its atom's shortest bond.", "A label such as Sc1 counts that element's sites, in the structure's order."], "caution": "Some of these results are doubtful; see the notes after them.", "values": {"magnetic_order": "antiferromagnetic", "kind_of_order_is_decided_in_this_method": false, "net_moment_μB_per_formula_unit": 0.0, "site_moments_μB": {"Sc1": [0.26, -0.26], "Sc2": [0.05, -0.05], "Sc3": [0.16, -0.16]}, "list_of_orders": [{"order": "the ground state's order (spins opposed in none of the Sc1–Sc1 pairs at 4.22 Å and all of the Sc3–Sc3 pairs at 5.01 Å)", "energy_meV_per_magnetic_atom": -2.9}, {"order": "spins opposed in none of the Sc1–Sc1 pairs at 4.22 Å and half of the Sc3–Sc3 pairs at 5.01 Å", "energy_meV_per_magnetic_atom": -2.5}, {"order": "parallel spins (0.3 μB on only 1/3 of the Sc)", "energy_meV_per_magnetic_atom": 0}]}, "structure": {"cell": {"a": 4.221, "b": 8.076, "c": 12.809}, "sites": [["Sc", "2a", 0, 0, 0], ["Sc", "4i", 0, 0, 0.3507], ["Sc", "4j", 0.5, 0, 0.169], ["Ga", "4h", 0, 0.2561, 0.5], ["Ga", "8l", 0, 0.2464, 0.171], ["Al", "2d", 0.5, 0, 0.5]], "relaxed_in": "r²SCAN", "starting_structure": "a calculated one from the Alexandria database"}, "ground_state": {"method": "r²SCAN", "program": "dft", "energy_above_hull_meV_per_atom": 105}, "notes_on_the_results": {"notes": ["By their coarse meshes of k-points, the list's energies can be several meV off.", "The magnetic order is undecided, since the lowest states are too close to rank with confidence. One of them has a net moment of 0.6 μB per formula unit, and the values are for another. Spins are parallel out to 4.33 Å, and opposed in all of the Sc3–Sc3 pairs at 5.01 Å and in all of the Sc1–Sc3 pairs at 5.86 Å. The spins form alternating (010) layers, 4.0 Å apart. DFT often gives a metal weak moments that the real one lacks, so this one's may not be real.", "This is the lowest state found from five collinear starts. The list's distances and energies, per magnetic atom, are from rougher runs with fewer k-points, on the structure relaxed from parallel spins. With the full k-points, and relaxed only where that promised a gain, this state lies 2.6 meV per magnetic atom below parallel spins. Relaxing this order promised next to no gain, so its structure is the one to which the parallel start relaxed. The list leaves out further states, from +6.8 up. The atoms that count as magnetic here are 3/5 of the Sc."]}}